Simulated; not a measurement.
{"formula": "Ca3Cr3(AsO4)4", "space_group": "P2_1/c", "property": "Bader charges", "method": {"name": "r²SCAN+U (U = 1 eV on Cr), with Bader's analysis of the density", "program": "our DFT code", "known_error": "In our tests on over 100 crystals, our DFT code's and VASP's mean charges of an element differed by 0.01 e in the median, and by about 0.3 e at most, in perchlorates, where our DFT code's match a calculation with all the electrons."}, "notes": ["Sites are numbered by element in the order of the structure's list, and are given only where an element's atoms differ by 0.05 e or more.", "A Bader charge is not an oxidation state: in a salt it's usually smaller, and in an alloy it also counts how the atoms share the space.", "Our own script averages the atoms' charges, and gives any maximum of the density on a bond between two like atoms of a non-metal or metalloid to those atoms.", "The remaining notes are on the crystal's structure and ground state.", "In our tests on oxides, the gap in r²SCAN with a U missed measured ones by 0.5 eV on average, and was about as often too wide as too narrow.", "r²SCAN+U can choose the wrong magnetic order, or give one to a crystal that really has none."], "caution": "The crystal's structure or ground state is in some doubt; see the notes after the results.", "values": {"mean_charges_e": {"Ca": 1.67, "Cr": 1.5, "As": 2.81, "O": -1.3}, "charges_of_unlike_sites_e": {"O1": -1.32, "O2": -1.27, "O3": -1.31, "O4": -1.32, "O5": -1.3, "O6": -1.31, "O7": -1.26, "O8": -1.29}, "mean_basin_volumes_Å3": {"Ca": 12.4, "Cr": 11.6, "As": 7.8, "O": 15.8}}, "structure": {"cell": {"a": 9.178, "b": 5.094, "c": 17.047, "beta": 116.78}, "sites": [["Ca", "2a", 0, 0, 0], ["Ca", "4e", 0.3028, 0.0336, 0.2677], ["Cr", "2d", 0.5, 0, 0.5], ["Cr", "4e", 0.2105, 0.5286, 0.3812], ["As", "4e", 0.0428, 0.5181, 0.158], ["As", "4e", 0.4344, 0.5094, 0.5982], ["O", "4e", 0.0394, 0.6515, 0.6432], ["O", "4e", 0.0999, 0.1488, 0.593], ["O", "4e", 0.1405, 0.5792, 0.8494], ["O", "4e", 0.1918, 0.0417, 0.7621], ["O", "4e", 0.2554, 0.5606, 0.5085], ["O", "4e", 0.4226, 0.1956, 0.9176], ["O", "4e", 0.4352, 0.6167, 0.6898], ["O", "4e", 0.4988, 0.6958, 0.896]], "relaxed_in": "r²SCAN+U (U = 1 eV on Cr)", "starting_structure": "a calculated one from the Materials Project"}, "ground_state": {"method": "r²SCAN+U", "program": "our DFT code", "energy_above_hull_meV_per_atom": 142, "magnetic_order": "antiferromagnetic", "kind_of_order_is_decided_in_this_method": false}, "notes_on_the_results": {"notes": ["The remaining notes are on the crystal's structure and ground state.", "The magnetic order is undecided, since the lowest states are too close to rank with confidence.", "The gap depends on the order: in r²SCAN+U and on the same k-points, another state, with a net moment of 4.0 μB per formula unit, has a gap that is 0.09 eV narrower."]}, "run_times": {"this_property": ["Our DFT code, r²SCAN+U single point with Bader charges (52 atoms, 60 k-points, spin-polarised): 98 s on 16 vCPUs (AMD EPYC)."]}}